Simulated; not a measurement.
{"formula": "Sr3Ir2O9", "space_group": "R-3c", "property": "magnetic ground state among collinear orders", "method": {"name": "r²SCAN", "program": "dft", "known_error": "On insulators without a U in our tests, it told rightly whether a magnet has a net moment or is an antiferromagnet in 124 of 135, missed measured ordered moments by 0.4 μB on average, and gave an order to 9 of 22 that really have none. Its competing phases and elements may have used any of our builds. Put on one zero, their energies agreed within 0.13 meV per atom in nine of ten, but about one magnetic run in fifty ended in another state."}, "notes": ["The moments are spins alone, and a site's is that within a sphere whose radius is about 0.4 of its atom's shortest bond. That holds only a third to three quarters of a 4d or 5d ion's spin.", "A label such as O2 counts that element's sites, in the structure's order.", "The values with spin–orbit coupling rest on a further run, with no atom moved and the spins started along c. All the others leave it out.", "With spin–orbit coupling a gap in r²SCAN is usually too narrow, so it needn't be nearer the real one than the gap without.", "The magnetic orders were compared without spin–orbit coupling, which is strong on Ir, and can change which is lowest."], "caution": "Some of these results are doubtful; see the notes after them.", "structure": {"cell": {"a": 9.658, "c": 13.531}, "sites": [["Sr", "18e", 0.3347, 0, 0.25], ["Ir", "12c", 0, 0, 0.1472], ["O", "18e", 0.8452, 0, 0.25], ["O", "36f", 0.0022, 0.1707, 0.416]], "relaxed_in": "r²SCAN", "starting_structure": "a calculated one from the Alexandria database"}, "values": {"magnetic_order": "antiferromagnetic", "kind_of_order_is_decided_in_this_method": true, "net_moment_μB_per_formula_unit": 0.0, "site_moments_μB": {"Ir": [0.93, -0.93], "O2": [0.32, -0.32]}, "with_spin_orbit": {"sizes_of_spin_moments_μB": {"Ir": 0.88, "O": {"from": 0.01, "to": 0.3}}}, "without_it_on_the_same_k_points": {"sizes_of_spin_moments_μB": {"Ir": 0.93, "O": {"from": 0.0, "to": 0.32}}}, "list_of_orders": [{"order": "the ground state's order (spins opposed in all of the Ir–Ir pairs at 2.76 Å, all at 3.99 Å and all at 5.62 Å)", "energy_meV_per_magnetic_atom": -86}, {"order": "spins opposed in all of the Ir–Ir pairs at 2.76 Å, all at 3.99 Å and 1/3 at 5.62 Å", "energy_meV_per_magnetic_atom": -74}, {"order": "spins opposed in none of the Ir–Ir pairs at 2.76 Å, all at 3.99 Å and all at 5.62 Å", "energy_meV_per_magnetic_atom": -71}, {"order": "spins opposed in none of the Ir–Ir pairs at 2.76 Å, all at 3.99 Å and 1/3 at 5.62 Å", "energy_meV_per_magnetic_atom": -68}, {"order": "parallel spins", "energy_meV_per_magnetic_atom": 0}]}, "ground_state": {"method": "r²SCAN", "program": "dft", "energy_above_hull_meV_per_atom": 26}, "notes_on_the_results": {"notes": ["By their coarse meshes of k-points, the list's energies can be several meV off.", "The crystal lies 26 meV per atom above another structure of this formula, one from our own calculations in space group Cm.", "Spins are opposed in all of the Ir–Ir pairs at 2.78 Å and in all at 3.98 Å. The spins form alternating (012) layers, 2.2 to 3.1 Å apart.", "This is the lowest state found from 11 collinear starts. The list's distances and energies, per Ir, are from rougher runs with fewer k-points, on the structure relaxed from parallel spins. With the two compared states relaxed and with the full k-points, this state lies 92 meV per Ir below parallel spins. The list leaves out further states, from −49 up.", "Without a U, the gap in r²SCAN of a compound with moments on an open d shell can be several times too narrow."]}}